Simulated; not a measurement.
{"formula": "Y2ZnSn", "space_group": "P2_1/m", "property": "Mössbauer parameters", "of": {"nucleus": "119Sn"}, "method": {"name": "r²SCAN", "program": "dft", "known_error": "In our tests its isomer shifts missed 27 measured ones by 0.12 mm/s on average, and its splittings were typically a quarter off, and too large for tin(II)."}, "notes": ["The parameters are for atoms at rest. Velocities are for the γ ray of 23.87 keV. The splitting has the sign of eQVzz, for the excited level's tabulated quadrupole moment Q of −132 mb (Stone, IAEA, INDC(NDS)-0833, 2021).", "The hyperfine field rests on the calculated magnetic order, leaves out its orbital and dipolar parts, and isn't given as a value. At Sb in Pd₂MnSb it was 15% too large (Phys. Rev. C 13, OSTI 7362589).", "The isomer shift is against CaSnO₃ or SnO₂, from the density at the nucleus by a straight line that is fitted to the measured shifts of 27 sites. How well it ranks similar crystals hasn't been tested.", "Spin–orbit coupling is left out, which can move the gradients at and beside Sn. In our tests it moved some heavy elements' by next to nothing, and Bi's in Bi₂Se₃ by over half.", "The gradients are those of the magnetic state, whose order, uneven filling of the orbitals or slight distortion can give a site a gradient or an asymmetry that the structure's symmetry forbids.", "Where the asymmetry is near 1, the signs and Vzz's axis say little."], "caution": "The crystal's structure or ground state is in some doubt; see the notes after the results.", "values": {"sites": {"Sn": {"isomer_shift_mm_per_s": 1.76, "quadrupole_splitting_mm_per_s": -0.28, "Vzz_1e21_V_per_m2": 3.04, "asymmetry": 0.85, "Vzz_axis": "along b", "contact_hyperfine_field_T": null}}}, "structure": {"cell": {"a": 6.01, "b": 4.24, "c": 8.574, "beta": 109.29}, "sites": [["Y", "2e", 0.2003, 0.25, 0.4233], ["Y", "2e", 0.7253, 0.25, 0.9356], ["Zn", "2e", 0.1333, 0.25, 0.7892], ["Sn", "2e", 0.6316, 0.25, 0.2876]], "relaxed_in": "r²SCAN", "starting_structure": "a calculated one from the Alexandria database"}, "ground_state": {"method": "r²SCAN", "program": "dft", "energy_above_hull_meV_per_atom": 66, "magnetic_order": "ferromagnetic", "kind_of_order_is_decided_in_this_method": false}, "notes_on_the_results": {"notes": ["At Sn the calculation gives a contact hyperfine field of −2.6 T, counted as positive along the crystal's net spin moment.", "By Löwdin's projections, Sn's valence shell holds 1.41 s and 3.58 p electrons, of which the p orbital along the axis of Vzz holds 1.18 electrons, and the two across it 1.20 each on average. These counts move charge from anions to cations, so they compare only between sites with like neighbours, and to about 0.03 electron. In our tests an imbalance of under 0.2 electron followed the gradient poorly. In a few test crystals an s electron was worth about +3.6 mm/s of shift, and a p electron −0.4.", "The remaining notes are on the crystal's structure and ground state.", "The magnetic order is undecided, since a rougher run with opposed spins, which are slight within the atomic spheres, ended near or below parallel spins and wasn't followed up. DFT often gives a metal weak moments that the real one lacks, so this one's may not be real."]}, "run_times": {"this_property": ["r²SCAN single point with electric field gradients, 2 runs (8 atoms, spin-polarised): 69 s (968 k-points) and 2.5 min (1,950 k-points) on 16 vCPUs (AMD EPYC).", "r²SCAN single point (8 atoms, 420 k-points, spin-polarised): 39 s on 16 vCPUs (AMD EPYC).", "Together these used 68 vCPU-minutes."]}}